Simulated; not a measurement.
{"formula": "In2AlN3", "space_group": "Cmc2_1", "property": "point defect", "of": {"defect": "N vacancy", "site": ["N", "8b", 0.1512, 0.1817, 0.601]}, "method": {"name": "HSE06 supercell at one k-point, with the atoms held where r²SCAN left them after a search in PBEsol, and corrected for its size", "program": "VASP 6.6.1, with our DFT code for the band gap and the permittivities, and pydefect 0.10.1 for the correction", "known_error": "Seven anion vacancies' levels were 0.5 eV from measured ones on average."}, "notes": ["The remaining notes are on the crystal's structure and ground state.", "The gap in r²SCAN is typically 20 to 30% too narrow, by our tests."], "caution": "Some of these results are doubtful; see the notes after them.", "structure": {"cell": {"a": 10.206, "b": 5.874, "c": 5.442}, "sites": [["In", "8b", 0.1619, 0.1736, 0], ["Al", "4a", 0, 0.341, 0.4976], ["N", "4a", 0, 0.3681, 0.1487], ["N", "8b", 0.1512, 0.1817, 0.601]], "relaxed_in": "r²SCAN", "starting_structure": "a calculated one from the Alexandria database"}, "values": {"host_band_gap_eV": 2.06, "stable_charges": [3, 2, 1, 0], "transition_levels": [{"charges": "+3/+2", "above_valence_band_eV": 0.37, "below_conduction_band_eV": 1.69}, {"charges": "+2/+1", "above_valence_band_eV": 0.4, "below_conduction_band_eV": 1.66}, {"charges": "+1/0", "above_valence_band_eV": 2.04, "below_conduction_band_eV": 0.02, "kind": "shallow donor"}]}, "ground_state": {"method": "r²SCAN", "program": "our DFT code", "energy_above_hull_meV_per_atom": 12, "magnetic_order": "none"}, "notes_on_the_results": {"notes": ["Charges from +3 to −1 were calculated, in a supercell of 72 atoms whose images lie 10.2 Å apart. There, at one mean-value k-point, away from Γ, VASP relaxed 14 defect structures with PBEsol, and then, with r²SCAN, the best at each charge that the defect held. A relaxation stops, often at its first step in the second functional, once it is predicted to gain under 4 meV more in the first or 8 meV in the second, and that gain is counted. One that runs out of steps may have up to 50 meV left. The size correction (after Kumagai and Oba) uses a static permittivity of 10.5 to 12.1 by axis. Of two sites it is on the one that is lowest at a charge of +3, by 0.43 eV in PBEsol. Its other charges were started only there, and on another site its levels may differ.", "VASP then ran HSE06 on four of the defect's structures and on the perfect cell, with the atoms held. Those are the states that were stable in r²SCAN or might become so, and the hybrid hasn't tested any other charge. The valence-band top is the perfect cell's highest level, moved by r²SCAN's step from its k-point to the true top, and the gap of 2.1 eV is HSE06's by our DFT code.", "As the Fermi level rises through the gap, the defect's charge goes from +3 to +2, then +1, then 0. (+3/+2) lies 0.37 eV above the valence-band top and 1.69 eV below the conduction-band bottom. (+2/+1) lies 0.40 eV above the valence-band top and 1.66 eV below the conduction-band bottom. (+1/0) is shallow: no deeper state of its electron was found, and a hydrogen-like model with a calculated band mass of 0.17 free-electron masses binds it by roughly 0.019 eV. No negative state was found to be stable in the gap.", "Counting from the valence-band top, the study from r²SCAN's energies, in the same gap, has (+3/+2) at 0.33 eV; (+2/+1) at 0.44 eV; (+1/0) shallow, about 0.019 eV from the conduction-band bottom by a hydrogen-like model.", "At a charge of +3, its nearest Al (at first 1.89 Å away) moves about 0.45 Å outwards, and its 3 nearest In (at first 2.17 Å away) move about 0.35 Å outwards. At a charge of +2, with one unpaired electron and 56% of the atoms' spin on three In and four N, its nearest Al (at first 1.89 Å away) moves about 0.35 Å outwards, and its 3 nearest In (at first 2.17 Å away) move about 0.15 Å outwards. At a charge of +1, its nearest Al (at first 1.89 Å away) moves about 0.3 Å outwards, and its 3 nearest In (at first 2.17 Å away) move about 0.05 Å inwards.", "No search was made for a distortion that traps its electron on the host's atoms, and one so light is taken to stay free.", "A shallow level's depth isn't the hybrid's own, since the model takes its mass and permittivity from the study in r²SCAN. The charge +2 is stable by only 0.02 eV, which is within this method's error, so it may not be stable at all."]}, "run_times": {"this_property": ["Our DFT code, r²SCAN single point (12 atoms, 72 k-points): 8 s on 4 vCPUs (Intel Xeon Platinum 8259CL).", "Our DFT code, HSE06 single point with band energies (12 atoms, 90 k-points, bands at 1 k-point): 50 s on 16 vCPUs (AMD EPYC).", "Our DFT code, r²SCAN single point with band energies (12 atoms, 150 k-points, bands at 4 k-points): 12 s on 4 vCPUs (AMD EPYC).", "Our DFT code, r²SCAN DFPT Γ-point phonons, permittivity and Born charges with their ground state (12 atoms, 144 k-points, 576-point k-mesh for the density and further k-points of its own for the field's response): 8.1 min on 4 vCPUs (Intel Xeon 6975P-C).", "pydefect, finite-size charge corrections, 20 runs: 2 to 4 s each on 4 vCPUs, summing to 51 s.", "Its runs, timed or not, include those on the perfect crystal, and the semilocal search for the defect's structures."]}}